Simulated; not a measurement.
{"material": "amorphous SiO₂/largely crystalline HfO₂ with an oxide layer of 75% Gd and 25% In", "family": "dipole layers between amorphous silica and largely crystalline hafnia", "design": {"dopant": "Gd", "codopant": "In", "share": 25}, "added_cations_1e14_per_cm2": {"Gd": 5.44, "In": 1.81}, "method": "Learned potentials made this structure. NEP89 quenched the two films, and PET-MAD relaxed them, and then, with every mass set to 25 u, melted the middle of the stack at 5000 K, held it at 3200 K for 4.5 ps, cooled it to 1400 K in 9 ps and then to 100 K, and relaxed it. r²SCAN in VASP at 420 eV (PAW, Γ point, dipole correction) then relaxed it for up to 12 steps, towards 0.12 eV/Å. Atoms tagged 0 stayed where the potentials put them, and those tagged 2 moved as one body. A threshold shift is the vacuum step of a blank, which is the same stack with a layer of HfO₂, less this stack's. The learned potential is poor for open 4f shells, so it melted Y in place of Gd, and only the DFT relaxation tells the two apart. There Gd is trivalent, with its 4f electrons held in the core, so their levels are left out of the gap. Our DFT code has no PAW file of Eu, Gd or Yb with 4f in the core, so VASP calculated these cells. The undoped ones are our DFT code's.", "check_against_measurements": "This method missed its check: for six elements, differences between mean shifts were 0.32 V off, where 0.25 was allowed and predicting no change gives 0.44. That supports a large change's direction, and not its size. The other quantities are unchecked. Measured with Gd alone, in other stacks: about −0.35 V from a cap of unknown dose, though +0.11 V without the gate's silicon overlayer (Caraveo-Frescas et al., Applied Physics Letters, 2012). No measured shift was compared for In.", "limits": "There is no silicon channel, gate metal or fixed charge, and the layer was put at the interface by hand. The potentials have no explicit long-range electrostatics. PET-MAD's energies favour large dipoles more than r²SCAN's do, so it probably exaggerates differences between layers. The slab's free faces can set its gap. The melt's height is fixed by an assumed volume for each oxide, which the added thickness mostly repeats.", "note": "This is one small glass. Its step scatters from glass to glass by 0.6 to 1.2 V, depending on the layer, so only the mean of many is a prediction. A state's shares are of its weight inside VASP's PAW spheres, and another division would give other shares.", "zero_of_the_shifts": "The blank only adds HfO₂ to HfO₂, which should shift nothing, yet its vacuum step lies 0.26 ± 0.05 V from that of the stack with no layer, for an unknown cause. So the zero of these shifts is unsure by about that much, and those from the blank were mostly more negative than the measured ones.", "threshold_shift_of_all_cells_V": {"mean": -0.324, "standard_error": 0.075, "cells": 127, "mean_from_the_stack_with_no_layer": -0.064}, "r2SCAN": {"vacuum_step_hafnia_less_silica_eV": -1.458, "slab_gap_eV": 3.933, "highest_filled_state_shares": {"O": 0.94, "Si": 0.0, "Hf": 0.01, "Gd": 0.03, "In": 0.02}, "lowest_empty_state_shares": {"O": 0.33, "Si": 0.01, "Hf": 0.2, "Gd": 0.18, "In": 0.28}, "threshold_shift_V": -0.223, "largest_force_left_eV_per_angstrom": 0.243, "dopants": {"Gd": {"effective_coordination_number": 5.02, "oxygen_bond_angstrom": 2.271, "share_of_its_oxygens_on_Si": 0.42, "share_of_its_oxygens_on_Hf": 0.37}, "In": {"effective_coordination_number": 4.2, "oxygen_bond_angstrom": 2.112, "share_of_its_oxygens_on_Si": 0.3, "share_of_its_oxygens_on_Hf": 0.5}}, "Si_O_Si_bridges": 44, "oxygens_on_one_Si": 8, "O_O_bonds": 0}, "structure_from_the_learned_potentials": {"cell_angstrom": [10.5, 10.5, 29.0], "elements": "O O Si O O Si O Si Si O O O Si O O O O O O O O O O Si O O O O O Si Si O Si Si O O O O Si O O O O Si Si O Si Si Si O O Si Si O Si O O O Si O O O Si O Si O O Si O O O Si O O Hf O O O Hf O Hf O O O O O O Hf O O Hf O O O O O Hf O Hf O Hf O Hf O Hf Hf O Hf Hf Hf O Hf O O Hf O O Hf O Hf O Hf O O O O O O O O Hf Hf O Hf O O O O Hf O Hf O O O O O O O O Gd O Gd Gd Gd In Gd O O O Gd O O O In", "tags": "10111001000001111011110001100110010111100010001010000010110100100001101012122121121112211211112112221122221222212121212211221221111211122221121211111111111111111111", "positions_angstrom": [[6.661, 7.524, 11.33], [4.267, 9.809, 8.637], [2.338, 1.398, 11.524], [9.984, 3.518, 13.653], [0.907, 2.129, 11.876], [1.011, 0.326, 6.59], [6.202, 9.382, 6.717], [7.723, 0.364, 12.057], [4.406, 6.244, 7.058], [1.91, 1.123, 5.488], [3.037, 5.492, 7.449], [6.726, 3.792, 5.029], [10.164, 8.204, 6.477], [1.171, 6.497, 9.77], [9.027, 0.697, 12.901], [2.423, 10.498, 12.373], [9.03, 3.506, 11.198], [7.624, 4.59, 7.447], [2.441, 8.98, 10.233], [6.377, 0.322, 12.976], [3.655, 2.201, 11.88], [2.454, 1.042, 9.938], [8.337, 10.475, 7.707], [10.288, 6.881, 9.018], [7.386, 8.302, 8.756], [0.723, 4.696, 11.568], [8.005, 9.667, 10.98], [5.408, 3.419, 7.311], [9.9, 5.67, 8.012], [2.749, 8.993, 11.834], [5.62, 7.746, 12.608], [10.489, 1.35, 7.295], [3.357, 1.663, 6.015], [1.796, 5.17, 10.47], [8.288, 2.269, 6.375], [3.127, 5.421, 11.408], [2.002, 4.078, 9.257], [4.306, 8.585, 12.105], [7.8, 8.173, 10.336], [9.252, 4.658, 5.525], [2.946, 2.609, 7.296], [0.332, 9.541, 5.864], [0.049, 6.691, 14.08], [2.288, 4.052, 7.624], [7.985, 3.82, 6.057], [8.599, 2.178, 9.011], [7.914, 2.853, 10.266], [4.647, 9.438, 7.096], [2.758, 10.158, 9.169], [0.233, 6.815, 5.842], [1.908, 10.267, 7.814], [6.268, 4.406, 8.3], [8.918, 1.454, 7.613], [4.84, 5.424, 5.693], [3.587, 5.402, 12.992], [10.433, 8.205, 8.091], [1.726, 8.012, 12.559], [6.68, 3.842, 9.78], [7.622, 9.087, 7.37], [9.149, 7.235, 10.176], [4.16, 0.255, 6.243], [5.475, 5.844, 8.267], [10.409, 3.425, 12.101], [4.175, 7.852, 6.849], [10.364, 5.351, 6.48], [8.543, 8.26, 6.318], [1.026, 4.237, 6.623], [1.479, 7.357, 14.038], [6.242, 8.286, 13.99], [4.233, 2.712, 5.099], [7.165, 1.733, 11.182], [5.255, 3.833, 5.714], [8.166, 7.565, 19.693], [6.737, 0.735, 23.911], [7.011, 2.449, 19.841], [6.74, 4.234, 23.921], [1.486, 0.733, 23.911], [8.168, 0.714, 20.221], [2.781, 9.475, 23.542], [2.912, 7.742, 20.011], [6.92, 5.998, 19.903], [9.507, 2.482, 22.152], [5.645, 0.796, 20.251], [0.393, 0.674, 20.324], [4.635, 4.272, 16.494], [9.178, 7.734, 23.963], [6.785, 5.981, 21.959], [4.352, 4.309, 18.533], [5.648, 4.177, 20.278], [6.782, 9.484, 21.954], [1.735, 6.003, 19.799], [4.184, 0.511, 16.374], [3.161, 5.985, 18.279], [5.656, 7.754, 20.276], [6.786, 2.491, 21.957], [0.445, 2.366, 18.335], [9.774, 4.052, 18.418], [1.534, 5.979, 21.959], [2.784, 2.478, 23.545], [6.738, 7.736, 23.912], [7.04, 9.454, 19.806], [8.144, 4.421, 19.577], [8.033, 9.481, 23.538], [4.254, 9.477, 22.152], [0.12, 0.732, 22.438], [8.034, 2.48, 23.542], [7.964, 1.102, 15.664], [8.034, 5.981, 23.544], [2.782, 5.976, 23.547], [0.119, 7.731, 22.438], [3.927, 7.728, 23.969], [4.387, 0.71, 18.505], [3.932, 4.227, 23.971], [8.392, 2.31, 18.303], [5.368, 7.729, 22.441], [0.386, 7.806, 20.22], [4.256, 5.979, 22.158], [9.6, 0.713, 18.771], [1.485, 7.728, 23.914], [0.123, 4.232, 22.442], [2.892, 4.221, 20.024], [1.781, 9.423, 19.82], [9.178, 0.729, 23.963], [9.505, 9.483, 22.146], [5.744, 5.964, 18.326], [3.926, 0.723, 23.965], [1.536, 2.488, 21.958], [1.718, 8.403, 15.229], [0.389, 4.148, 20.282], [3.207, 2.523, 18.098], [4.403, 7.709, 18.423], [5.373, 4.231, 22.445], [0.228, 5.924, 18.38], [1.832, 2.492, 19.824], [7.0, 4.931, 15.064], [4.258, 2.481, 22.158], [1.532, 9.48, 21.955], [9.182, 4.23, 23.965], [5.368, 0.729, 22.439], [2.922, 0.723, 19.954], [9.657, 7.859, 18.312], [1.489, 4.231, 23.92], [0.497, 9.591, 18.128], [9.506, 5.982, 22.155], [1.456, 1.27, 15.499], [3.957, 4.0, 13.688], [4.7, 7.704, 16.446], [9.243, 3.937, 16.477], [2.648, 6.17, 14.069], [5.475, 2.498, 12.75], [5.518, 2.057, 14.848], [6.175, 10.33, 15.125], [9.088, 5.658, 15.155], [3.497, 2.58, 15.641], [5.383, 6.098, 15.472], [7.028, 3.026, 16.326], [5.77, 2.442, 18.215], [8.877, 7.088, 16.751], [3.109, 9.441, 18.16], [9.887, 1.586, 14.662], [5.679, 9.545, 18.348], [5.043, 6.226, 13.036], [8.459, 9.605, 18.287], [2.206, 10.002, 16.295]]}, "structure_after_r2SCAN": {"cell_angstrom": [10.5, 10.5, 29.0], "elements": "O O Si O O Si O Si Si O O O Si O O O O O O O O O O Si O O O O O Si Si O Si Si O O O O Si O O O O Si Si O Si Si Si O O Si Si O Si O O O Si O O O Si O Si O O Si O O O Si O O Hf O O O Hf O Hf O O O O O O Hf O O Hf O O O O O Hf O Hf O Hf O Hf O Hf Hf O Hf Hf Hf O Hf O O Hf O O Hf O Hf O Hf O O O O O O O O Hf Hf O Hf O O O O Hf O Hf O O O O O O O O Gd O Gd Gd Gd In Gd O O O Gd O O O In", "tags": "10111001000001111011110001100110010111100010001010000010110100100001101012122121121112211211112112221122221222212121212211221221111211122221121211111111111111111111", "positions_angstrom": [[6.57, 7.428, 11.167], [4.267, 9.809, 8.637], [2.316, 1.273, 11.58], [10.088, 3.359, 13.605], [0.863, 2.01, 11.716], [1.011, 0.326, 6.59], [6.202, 9.382, 6.717], [7.704, 0.286, 11.962], [4.406, 6.244, 7.058], [1.91, 1.123, 5.488], [3.037, 5.492, 7.449], [6.726, 3.792, 5.029], [10.164, 8.204, 6.477], [1.169, 6.453, 9.746], [8.985, 0.767, 12.765], [2.268, 10.328, 12.345], [8.939, 3.427, 11.254], [7.624, 4.59, 7.447], [2.352, 8.926, 10.14], [6.37, 0.156, 12.854], [3.539, 2.047, 12.237], [2.63, 1.005, 9.999], [8.337, 10.475, 7.707], [10.288, 6.881, 9.018], [7.386, 8.302, 8.756], [0.658, 4.581, 11.472], [8.059, 9.558, 10.964], [5.408, 3.419, 7.311], [9.9, 5.67, 8.012], [2.616, 8.856, 11.744], [5.516, 7.616, 12.424], [10.489, 1.35, 7.295], [3.357, 1.663, 6.015], [1.719, 5.073, 10.385], [8.288, 2.269, 6.375], [3.115, 5.197, 11.217], [1.904, 3.984, 9.199], [4.187, 8.492, 12.006], [7.79, 8.095, 10.309], [9.252, 4.658, 5.525], [2.946, 2.609, 7.296], [0.332, 9.541, 5.864], [-0.322, 6.383, 13.614], [2.288, 4.052, 7.624], [7.985, 3.82, 6.057], [8.599, 2.178, 9.011], [7.859, 2.803, 10.256], [4.647, 9.438, 7.096], [2.765, 10.137, 9.159], [0.233, 6.815, 5.842], [1.908, 10.267, 7.814], [6.268, 4.406, 8.3], [8.918, 1.454, 7.613], [4.84, 5.424, 5.693], [3.48, 5.275, 12.801], [10.433, 8.205, 8.091], [1.564, 7.851, 12.392], [6.658, 3.828, 9.775], [7.622, 9.087, 7.37], [9.14, 7.168, 10.166], [4.16, 0.255, 6.243], [5.475, 5.844, 8.267], [10.389, 3.288, 12.026], [4.175, 7.852, 6.849], [10.364, 5.351, 6.48], [8.543, 8.26, 6.318], [1.026, 4.237, 6.623], [1.124, 7.009, 13.719], [6.241, 8.087, 13.758], [4.233, 2.712, 5.099], [7.092, 1.624, 11.069], [5.255, 3.833, 5.714], [7.981, 6.896, 19.341], [6.551, 0.04, 23.534], [6.829, 1.75, 19.519], [6.554, 3.54, 23.544], [1.3, 0.038, 23.535], [7.967, 0.013, 19.849], [2.595, 8.781, 23.166], [2.711, 7.057, 19.655], [6.737, 5.344, 19.548], [9.321, 1.788, 21.775], [5.46, 0.079, 19.916], [0.194, 0.008, 19.958], [4.508, 3.572, 16.314], [8.993, 7.04, 23.587], [6.599, 5.287, 21.582], [4.152, 3.635, 18.292], [5.47, 3.497, 19.944], [6.596, 8.79, 21.577], [1.553, 5.332, 19.453], [3.962, -0.111, 16.095], [2.98, 5.288, 17.972], [5.467, 7.087, 19.904], [6.6, 1.796, 21.58], [0.254, 1.703, 17.958], [9.598, 3.412, 18.093], [1.348, 5.284, 21.582], [2.598, 1.784, 23.168], [6.552, 7.041, 23.536], [6.849, 8.769, 19.433], [7.934, 3.806, 19.165], [7.847, 8.787, 23.161], [4.068, 8.783, 21.775], [-0.066, 0.038, 22.061], [7.848, 1.786, 23.165], [7.852, 0.624, 15.543], [7.848, 5.287, 23.168], [2.597, 5.282, 23.17], [-0.067, 7.037, 22.062], [3.741, 7.034, 23.592], [4.199, 0.028, 18.2], [3.746, 3.532, 23.594], [8.246, 1.695, 18.05], [5.182, 7.034, 22.065], [0.193, 7.131, 19.858], [4.07, 5.284, 21.782], [9.4, 0.045, 18.418], [1.3, 7.034, 23.538], [-0.063, 3.537, 22.065], [2.664, 3.538, 19.722], [1.594, 8.74, 19.474], [8.992, 0.034, 23.586], [9.319, 8.788, 21.769], [5.546, 5.284, 18.002], [3.74, 0.029, 23.588], [1.35, 1.794, 21.581], [1.254, 7.854, 15.075], [0.172, 3.446, 19.919], [3.022, 1.863, 17.818], [4.209, 7.024, 18.058], [5.187, 3.536, 22.069], [0.064, 5.258, 18.044], [1.625, 1.802, 19.462], [6.764, 4.184, 14.528], [4.073, 1.787, 21.781], [1.346, 8.785, 21.578], [8.996, 3.535, 23.588], [5.182, 0.034, 22.062], [2.717, 0.036, 19.609], [9.469, 7.19, 17.984], [1.303, 3.537, 23.543], [0.323, 8.944, 17.795], [9.32, 5.287, 21.778], [1.299, 0.734, 15.298], [4.006, 4.011, 13.677], [4.473, 6.946, 16.111], [9.078, 3.321, 16.123], [2.303, 5.849, 13.728], [5.559, 2.421, 12.789], [5.356, 1.582, 14.722], [6.071, 9.896, 14.962], [8.851, 5.126, 14.709], [3.282, 1.942, 15.373], [5.082, 5.287, 15.168], [6.839, 2.5, 16.176], [5.577, 1.713, 17.948], [8.658, 6.352, 16.489], [2.942, 8.756, 17.846], [9.78, 1.395, 14.679], [5.508, 8.884, 17.966], [4.884, 6.14, 12.824], [8.288, 8.922, 17.944], [1.965, 9.414, 16.049]]}, "run_times": ["melt and quench of 2 cells with the learned potential PET-MAD, 64 runs (164 atoms): 2,525 to 8,018 s each on 4 vCPUs (AMD EPYC, Intel Xeon).", "r²SCAN relaxation in VASP, 128 runs (164 atoms): 1,011 to 12,956 s each on 16 vCPUs (AMD EPYC, Intel Xeon).", "HSE06 single point in VASP, 4 runs (164 atoms): 1,352 to 2,880 s each on 16 vCPUs (AMD EPYC)."]}